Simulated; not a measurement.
{"formula": "NaPu5Cl12", "space_group": "C2/m", "property": "magnetic ground state among collinear orders", "method": {"name": "r²SCAN+rVV10", "program": "dft", "known_error": "On compounds of Ce, Yb and the actinides in our tests, it told rightly whether a magnet has a net moment or is an antiferromagnet in 29 of 41, and gave moments to 30 of 43 that have no magnetic order."}, "notes": ["The moments are spins alone, and a site's is that within a sphere whose radius is about 0.4 of its atom's shortest bond.", "A label such as Pu1 counts that element's sites, in the structure's order.", "The values with spin–orbit coupling rest on a further run, with no atom moved and the spins started along c. All the others leave it out. A small change in an actinide's spin doesn't show that the coupling matters little.", "The polarisation is averaged over about 0.1 eV.", "A partly filled 5f shell has several states in r²SCAN, and a calculation can end in one that is up to 0.1 eV per atom above the lowest, with another gap and another ranking of the magnetic orders. In our tests, r²SCAN's volumes for metals with moments on plutonium ran from 6% too small to 10% too large. In our tests, r²SCAN put plutonium's dihalides, Pu₂Cl₅ and Pu₂Br₅ 50 to 150 meV per atom below mixtures of the metal and the trihalide. That is doubtful, since a study of the phase diagram of Pu and PuCl₃ found no lower chloride (Los Alamos report LADC-5728).", "The moments on plutonium are the spins alone, without the orbital moment, which opposes the spin and is usually as large or larger. The real moments on plutonium, and their order, may be quite different, and in many such metals they vanish. With five 5f electrons plutonium's real moment is about 1 μB at most, and with six it is zero, so a larger spin here doesn't mean a larger real moment.", "Without a U, r²SCAN+rVV10 can turn an insulating oxide or halide with moments into a metal.", "r²SCAN+rVV10 can give a metal moments that are too large, or that the real one lacks, and can choose the wrong order."], "caution": "Some of these results are doubtful; see the notes after them.", "values": {"magnetic_order": "ferromagnetic", "kind_of_order_is_decided_in_this_method": true, "net_moment_μB_per_formula_unit": 29.0, "magnetisation_T": 0.72, "site_moments_μB": {"Pu1": 5.3, "Pu2": 5.43, "Pu3": 5.31}, "spin_polarisation_at_fermi_level_percent": 100, "whole_band_gap_of_the_insulating_spin_eV": 5.56, "with_spin_orbit": {"sizes_of_spin_moments_μB": {"Pu": {"from": 5.13, "to": 5.25}}, "net_spin_moment_μB_per_formula_unit": 28.32}, "without_it_on_the_same_k_points": {"sizes_of_spin_moments_μB": {"Pu": {"from": 5.3, "to": 5.43}}, "net_spin_moment_μB_per_formula_unit": 29.0}, "list_of_orders": [{"order": "parallel spins", "energy_meV_per_magnetic_atom": 0}, {"order": "spins opposed in none of the Pu1–Pu3 pairs at 4.63 Å, none of the Pu2–Pu2 pairs at 4.65 Å and half of the Pu2–Pu3 pairs at 4.96 Å", "energy_meV_per_magnetic_atom": 9.8}, {"order": "spins opposed in none of the Pu1–Pu3 pairs at 4.63 Å, all of the Pu2–Pu2 pairs at 4.65 Å and half of the Pu2–Pu3 pairs at 4.96 Å", "energy_meV_per_magnetic_atom": 15.5}, {"order": "spins opposed in all of the Pu1–Pu3 pairs at 4.63 Å, 2/3 of the Pu2–Pu2 pairs at 4.65 Å and half of the Pu2–Pu3 pairs at 4.96 Å", "energy_meV_per_magnetic_atom": 18.4}]}, "structure": {"cell": {"a": 8.082, "b": 13.917, "c": 8.774, "beta": 108.01}, "sites": [["Na", "2a", 0, 0, 0], ["Pu", "2d", 0, 0.5, 0.5], ["Pu", "4g", 0, 0.3331, 0], ["Pu", "4h", 0, 0.1672, 0.5], ["Cl", "4i", 0.2085, 0, 0.6249], ["Cl", "4i", 0.3796, 0, 0.1354], ["Cl", "8j", 0.2089, 0.3335, 0.6256], ["Cl", "8j", 0.1216, 0.1667, 0.8647]], "relaxed_in": "r²SCAN+rVV10", "starting_structure": "a calculated one from the Alexandria database"}, "ground_state": {"method": "r²SCAN+rVV10", "program": "dft", "energy_above_hull_meV_per_atom": 75}, "notes_on_the_results": {"notes": ["By their coarse meshes of k-points, the list's energies can be several meV off.", "The crystal's relaxation moved far from the starting structure.", "The crystal's strongest bonds, judged by their lengths, formed layers before its relaxation, and now form a three-dimensional network.", "This is the lowest state found from 32 collinear starts. The list's distances and energies, per Pu, are from rougher runs with fewer k-points, on the structure relaxed from parallel spins. With the full k-points, and relaxed only where that promised a gain, the best other state lies 10.2 meV per Pu higher. The list leaves out further states, from +18.8 up.", "It is a half-metal, with its gap in the minority spin. DFT can miss strong correlation in the 5f bands of plutonium, so the real states at the Fermi level may be quite different."]}}